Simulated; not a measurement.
{"formula": "CrTi2Te6", "space_group": "P-3m1", "property": "magnetic ground state among collinear orders", "method": {"name": "r²SCAN+rVV10", "program": "dft", "known_error": "On metals of V to Ni other than oxides and halides in our tests, it told rightly whether a magnet has a net moment or is an antiferromagnet in 82 of 96, made strong magnets' net moments 14% too large on average, and gave moments to 13 of 22 that have no magnetic order. Its competing phases and elements may have used one too. Put on one zero, their energies agreed within 0.13 meV per atom in nine of ten, but about one magnetic run in fifty ended in another state."}, "notes": ["The moments are spins alone, and a site's is that within a sphere whose radius is about 0.4 of its atom's shortest bond.", "A label such as Te1 counts that element's sites, in the structure's order.", "The values with spin–orbit coupling rest on a further run, with no atom moved and the spins started along c. All the others leave it out.", "The polarisation is averaged over about 0.1 eV.", "Moments that are too large can reverse the polarisation's sign, as they do in iron.", "In our tests, without rVV10, r²SCAN made most magnetic metals' net moments too large, a few by over half. A weak moment can be several times too large, and even a large one may not be real."], "caution": "Some of these results are doubtful; see the notes after them.", "values": {"magnetic_order": "ferromagnetic", "kind_of_order_is_decided_in_this_method": false, "net_moment_μB_per_formula_unit": 2.56, "magnetisation_T": 0.12, "site_moments_μB": {"Cr": 2.97, "Te1": -0.19}, "spin_polarisation_at_fermi_level_percent": 16, "with_spin_orbit": {"sizes_of_spin_moments_μB": {"Cr": 2.98, "Te": {"from": 0.0, "to": 0.17}}, "net_spin_moment_μB_per_formula_unit": 2.64}, "without_it_on_the_same_k_points": {"sizes_of_spin_moments_μB": {"Cr": 2.98, "Te": {"from": 0.0, "to": 0.17}}, "net_spin_moment_μB_per_formula_unit": 2.65}, "list_of_orders": [{"order": "spins opposed in none of the Cr–Cr pairs at 3.81 Å, none at 6.59 Å and all at 19.25 Å", "energy_meV_per_magnetic_atom": -1.0}, {"order": "spins opposed in none of the Cr–Cr pairs at 3.81 Å, none at 6.59 Å and half at 19.25 Å", "energy_meV_per_magnetic_atom": -0.3}, {"order": "parallel spins", "energy_meV_per_magnetic_atom": 0}, {"order": "spins opposed in 1/3 of the Cr–Cr pairs at 3.81 Å, 2/3 at 6.59 Å and none at 19.25 Å", "energy_meV_per_magnetic_atom": 48}]}, "structure": {"cell": {"a": 3.804, "c": 19.255}, "sites": [["Cr", "1a", 0, 0, 0], ["Ti", "2c", 0, 0, 0.3299], ["Te", "2d", "1/3", "2/3", 0.0811], ["Te", "2d", "1/3", "2/3", 0.4172], ["Te", "2d", "1/3", "2/3", 0.7577]], "relaxed_in": "r²SCAN+rVV10", "starting_structure": "a calculated one, made by putting other elements into a structure from the Materials Project or the Crystallography Open Database and relaxing it with the learned potential PET-OMat"}, "ground_state": {"method": "r²SCAN+rVV10", "program": "dft", "energy_above_hull_meV_per_atom": 6}, "notes_on_the_results": {"notes": ["By their coarse meshes of k-points, the list's energies can be several meV off.", "The crystal's relaxation moved far from the starting structure.", "The crystal's relaxation began in space group P3m1 with 9 atoms in the primitive cell, and ended within 0.03 Å of the higher symmetry of space group P-3m1.", "The magnetic order is undecided, since the lowest states are too close to rank with confidence. One of them has opposed spins and no net moment, and the values are for another.", "No state is clearly lower than this one, of those found from 15 collinear starts. The list's distances and energies, per Cr, are from rougher runs with fewer k-points, on the structure relaxed from parallel spins. With the two compared states relaxed and with the full k-points, the best other state lies 0.3 meV per Cr lower. That is so slight that parallel spins are shown by convention. The list leaves out further states, from +72 up."]}}